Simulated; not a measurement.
{"formula": "AuRuTe4", "space_group": "P2/m", "property": "optical response and colour of a metal", "method": {"name": "r²SCAN+rVV10", "program": "dft", "known_error": "In our tests on 21 metals, its reflectance near 633 nm missed the measured one by 4 percentage points in the median, but by 19 to 28 in copper, TiN and AuAl₂, and in an earlier test by 38 in VN."}, "notes": ["The spectrum is that of independent particles, without local fields or spin–orbit coupling. The free electrons' damping isn't calculated, but taken as 0.1 eV. The transitions between bands are smeared by 0.1 eV, and their lifetimes, which would smooth peaks and dips, are left out.", "A reflectance is a flat surface's at normal incidence, and the colour is that of its mirror reflection in daylight. They and ε are means over polarisations. The film is free-standing and has that mean ε, and the sunlight is AM1.5G. The sphere is far smaller than the wavelength, and a value for a range is a mean over photon energy. The dip is the lowest clear local minimum from 390 to 750 nm, and its place is only rough.", "The lowest plasmon is taken as the first energy at which ε₁ rises through zero with an ε₂ under 2, or under 5 if that zero is sharp. The strongest peak of energy loss can lie far higher. Over 8 eV ε₁ often grazes zero, so the plasmon can be many eV wide, and another zero could have counted. Its energy hasn't been tested against measurement."], "values": {"unscreened_plasma_energy_of_free_electrons_eV": 2.19, "least_unscreened_plasma_energy_over_polarisations_eV": 1.15, "polarisation_of_plasmon_and_onset": "in the direction in which the crystal conducts best", "lowest_plasmon_eV": 18.09, "interband_onset_eV": null, "reflectance_percent": {"450 nm": 46, "550 nm": 49, "633 nm": 51, "650 nm": 52}, "permittivity_at_633_nm": {"ε1": 3.4, "ε2": 19}, "dip_in_reflectance": {"wavelength_nm": 460, "reflectance_percent": 46}, "interband_ε2": {"0.5 eV": 35, "0.75 eV": 23, "1 eV": 24, "1.25 eV": 25, "1.5 eV": 25, "2 eV": 19, "3 eV": 16, "5 eV": 6.0}, "colour_CIELAB": {"L*": 76, "a*": 1, "b*": 3, "C*": 3}, "sunlight_absorbed_by_an_opaque_piece_percent": 49, "daylight_through_a_10_nm_film_percent": 27, "width_of_hyperbolic_range_eV": 0.0, "absorption_of_a_small_sphere_in_water_um2_per_um3": {"400 to 700 nm": 14, "700 to 1350 nm": 4.0}, "mean_interband_ε2_from_800_to_2500_nm": 25}, "structure": {"cell": {"a": 5.333, "b": 4.032, "c": 7.322, "beta": 90.88}, "sites": [["Au", "1a", 0, 0, 0], ["Ru", "1f", 0, 0.5, 0.5], ["Te", "2m", 0.2866, 0, 0.6151], ["Te", "2n", 0.2295, 0.5, 0.181]], "relaxed_in": "r²SCAN+rVV10", "starting_structure": "a calculated one, made by putting other elements into a structure from the Materials Project or the Crystallography Open Database and relaxing it with the learned potential PET-OMat"}, "ground_state": {"method": "r²SCAN+rVV10", "program": "dft", "energy_above_hull_meV_per_atom": 67, "magnetic_order": "none"}, "notes_on_the_results": {"notes": ["The free electrons' plasma energy is 2.19 eV (3.2 along b, 1.7 at 41° from a and 1.2 at 40° from c). The plasmon is given for light polarised in the direction in which the crystal conducts best. That polarisation's ε₁ first rises through zero at 0.67 eV, but with an ε₂ of 36 that is too damped to count as a plasmon. The lowest zero that is sharp, or has little loss, is the plasmon at 18.09 eV.", "For light polarised in the direction in which the crystal conducts best, the ε₂ of the transitions between bands is already over 1 at 0.3 eV, the lowest energy that is looked at, so no onset is given. A clear window, in which it stays under 1 just above the plasmon, is looked for only where the plasmon lies under 5 eV.", "At 633 nm, by axis, ε is −2.0 + 19i at 41° from c, 0.62 + 24i along b and 12 + 15i at 40° from a. Depending on the polarisation, the reflectance runs from 44 to 56%, a contrast of 12 points.", "The absorption of a small sphere of it in water has no strong, clear peak between 0.5 and 5 eV, but rises to 86 μm² per μm³ by 5 eV. The sphere's plasmon needs ε₁ near −3.5 and a small ε₂.", "From 1.66 eV to 3.61 eV, ε₁ is negative for one polarisation and positive for another, and that is the widest of several such stretches. But to count as hyperbolic it has to be larger in size than ε₂ in both, and no such range is 0.05 eV wide. Within that stretch it comes nearest at 2.44 eV, where ε is −3.2 + 16i along b and 13 + 13i at 38° from a."]}, "run_times": {"this_property": ["r²SCAN+rVV10 single point with independent-particle optics (6 atoms, 360 k-points, 180-point k-mesh for the optics, 99 bands, k·p interpolation between the k-points): 64 s on 4 vCPUs (AMD EPYC)."]}}